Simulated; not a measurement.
{"formula": "YSbSe3", "space_group": "P2_1/m", "property": "point defect", "of": {"defect": "Zr on Y's site"}, "method": {"name": "r²SCAN+rVV10 supercell at one k-point, searched from several starting structures in PBEsol, corrected for its size, and set against HSE06's band edges", "program": "VASP 6.6.1, with our DFT code for the band edges and the permittivity, and pydefect 0.10.1 for the correction"}, "notes": ["Charges from +1 to −1 were calculated, in a supercell of 50 atoms whose images lie 10.9 Å apart. There, at one mean-value k-point, away from Γ, VASP relaxed twelve defect structures with PBEsol, and then, with r²SCAN+rVV10, the best at each charge that the defect held. A relaxation stops, often at its first step in the second functional, once it is predicted to gain under 4 meV more in the first or 8 meV in the second, and that gain is counted. One that runs out of steps may have up to 50 meV left. The size correction (after Kumagai and Oba) uses a static permittivity of 8 to 28 by axis.", "Each charge's spin was chosen at a k-point that splits degenerate levels, and in PBEsol unless another came close there, so a higher one may be the true one. Only the nearest neighbours are listed, so longer bonds may be left out.", "The remaining notes are on the crystal's structure and ground state.", "Without spin–orbit coupling, a narrow gap in r²SCAN+rVV10 of a compound of Sb, Te, Hg or Tl can be too wide as well as too narrow."], "caution": "Some of these results are doubtful; see the notes after them.", "structure": {"cell": {"a": 7.237, "b": 4.044, "c": 9.69, "beta": 90.37}, "sites": [["Y", "2e", 0.0745, 0.25, 0.1839], ["Sb", "2e", 0.4128, 0.25, 0.7979], ["Se", "2e", 0.1, 0.25, 0.6569], ["Se", "2e", 0.4211, 0.25, 0.3424], ["Se", "2e", 0.7718, 0.25, 0.9921]], "relaxed_in": "r²SCAN+rVV10", "starting_structure": "a calculated one from the Alexandria database"}, "values": {"host_band_gap_eV": 1.33, "stable_charges": [1], "further_charges_may_be_stable": true, "transition_levels": [], "formation_energy_with_fermi_level_at_valence_band_top_eV": {"+1": -0.28}, "formation_energy_with_fermi_level_in_mid_gap_eV": 0.39, "growth_for_these_energies": {"favours_the_defect": "most", "chemical_potentials_from_elements_at_0_K_eV": {"Zr": -3.75, "Y": -4.76}, "in_equilibrium_with": ["the phases into which the crystal would decompose, in its place", "elemental Sb", "solid Sb₂Se₃ from the Materials Project", "solid Y₂Se₃ from the Materials Project", "solid ZrSe₂ from the Materials Project"]}}, "ground_state": {"method": "r²SCAN+rVV10", "program": "our DFT code", "energy_above_hull_meV_per_atom": 30, "magnetic_order": "none"}, "notes_on_the_results": {"notes": ["Aligned by the mean electrostatic potential, HSE06's valence-band top lies 0.14 eV below r²SCAN+rVV10's, and its conduction-band bottom 0.16 eV above r²SCAN+rVV10's, whose gap is 1.03 eV with the supercell's settings. These values leave out spin–orbit coupling, which narrows the ground state's gap by 0.05 eV. Unless it is said below, a deep level stays put while those edges move, so its depth changes by that edge's shift.", "At a charge of +1, it has 6 Se at 2.70 to 2.76 Å, where Y had 6 Se at 2.84 to 2.93 Å. At a charge of −1, it has 6 Se at 2.61 to 2.76 Å, where Y had 6 Se at 2.84 to 2.93 Å.", "These energies put the crystal 30 meV per atom above its competing phases of other formulas, so it is taken as level with them, which narrows the chemical potentials' range or fixes them.", "Where Zr has a partly filled d or f shell, its levels are less sure, since r²SCAN misplaces such a shell. At a charge of −1 the extra electrons spread widely from each of the search's usual starting structures that settled in PBEsol, whose conduction band lies too low. So four distorted starting structures were relaxed again at a k-point where that band lies 0.31 eV higher. The lowest structure that kept those electrons localised was relaxed in r²SCAN+rVV10 at the usual k-point, and kept them there too.", "At a charge of −1, but for the move of the conduction-band bottom to HSE06's, electrons are bound hardly more deeply than in the perfect crystal, if at all, and may lie on the host. So that charge isn't counted. Whether a charge more negative than +1 is stable isn't known, since that turns on an energy that this method can't give.", "These numbers aren't settled, and are only for information. With the Fermi level at the valence-band top, the formation energy came out at 2.17 eV at a charge of −1. Counted from the valence-band top, the runs put the level (+1/−1) at 1.22 eV.", "With the Fermi level less than 0.28 eV above the valence-band top its energy is below zero, so it would form until it had pushed the Fermi level back."], "on_the_method": {"known_error": "Twenty donors' levels were 0.15 eV from measured ones on average, but the seven deeper than 0.1 eV were 0.4 off and the worst 1.4; formation energies were 0.5 eV off for Schottky and Frenkel pairs, nearly all in halides, and a like calculation of neutral oxygen vacancies was 0.8 eV off."}}, "run_times": {"this_property": ["Our DFT code, r²SCAN single point, 2 runs (10 atoms): 13 s (36 k-points) and 20 s (140 k-points) on 4 vCPUs (AMD EPYC).", "Our DFT code, r²SCAN single point with band energies (10 atoms, 36 k-points, bands at 86 k-points): 12 s on 16 vCPUs (AMD EPYC).", "Our DFT code, r²SCAN single point with band energies, 2 runs (10 atoms, 36 k-points): 12 s (bands at 22 k-points) and 22 s (bands at 29 k-points) on 4 vCPUs (AMD EPYC).", "Our DFT code, HSE06 single point with band energies (10 atoms, 72 k-points, bands at 3 k-points): 4.0 min on 16 vCPUs (Intel Xeon).", "Our DFT code, r²SCAN single point with band energies (10 atoms, 72 k-points, bands at 4 k-points): 11 s on 4 vCPUs (Intel Xeon 6975P-C).", "Our DFT code, r²SCAN DFPT Γ-point phonons, permittivity and Born charges with their ground state (10 atoms, 96 k-points, further k-points of its own for the field's response): 68 s on 16 vCPUs (AMD EPYC).", "pydefect, finite-size charge corrections, 15 runs: 2 to 3 s each on 4 vCPUs, summing to 34 s.", "Its runs, timed or not, include those on the perfect crystal, and any on an element, but not those behind its hull of competing phases."]}}